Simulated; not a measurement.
{"material": "amorphous Ta₀.₈Dy₀.₂O₂.₃ on 4H-SiC", "family": "amorphous insulators on GaN and silicon carbide", "design": {"channel": "4H-SiC", "host": "Ta", "guest": "Dy", "share": 0.2, "nitrogen": 0}, "what": "one periodic stack of amorphous Ta₀.₈Dy₀.₂O₂.₃ and 4H-SiC(0001), with two interfaces", "formula": "Dy6Ta24C120H24O81Si120", "method": "Quenched from the melt with the learned potential PET-MAD, and partly relaxed in r²SCAN (our DFT code) with the channel's inner planes held. The barriers use this stack's line-up, HSE06 edges for the channel, and dielectric-dependent PBE0 edges for the vibrating glass. The channel is two mirrored halves, whose backs are capped with hydrogen and face each other across a gap.", "check_against_measurements": {"summary": "Barriers for holes were compared with 18 photoemission values from three groups, mostly of simple oxides on GaN. A change of insulator within one group's values was 0.63 eV off, against 1.03 eV for predicting no change, but among the metal oxides alone it was hardly better than predicting no change. Barriers for electrons failed the same check (1.6 eV off, no better than no change), and oxynitrides, the interface's own dipole and the other properties are unchecked.", "properties": {"barrier for holes": {"bar": "missed, with an error in a change of 0.63 eV, where 0.5 was allowed and predicting no change gives 1.03", "least_change_taken_as_resolved": "0.65 eV"}}, "failed": {"barrier for electrons": "an error in a change of 1.63 eV, against a bar of 0.50 and 1.60 for predicting no change"}}, "known_limit": "Against 12 measured cases on GaN and SiC, ten of this method's conduction edges were within about 0.8 eV, as often high as low. MgO's was about 3 eV too low, and that of an oxide of Al and Ti 1.5 eV too high. So a change in the barrier for electrons between insulators was no better than predicting none. Where our DFT code holds a lanthanide's 4f shell in the core, it uses pslibrary's PAW files with an added f projector. That projector was set by agreement with VASP, so a repeat in VASP isn't wholly independent.", "caveats": ["The learned potential treated Dy as Y. DFT has Dy with its 4f shell in the core, so the edges leave out any 4f levels.", "By our own rule, a cell is partly crystallised if its cations' strongest Bragg peak is over half a perfect crystal's. Glassy ones have 0.15 to 0.4 of it, and some lie between.", "The hybrid's gaps of these glasses can miss those of real films by about 2 eV either way. Silica's is 9.9 eV against a measured 8.9 (Afanas'ev and Stesmans, 2000), and MgO's barriers on GaN are 2.3 eV for holes and 0.1 for electrons, against a measured 1.2 and 2.8 (Supardan and colleagues, 2019)."], "quench_ps": 13.8, "partly_crystallised": false, "strongest_bragg_peak_of_the_cations": 0.235, "barriers_ev": {"electrons": 0.33, "holes": 2.159}, "r2scan_gap_at_one_k_point_ev": 2.13, "largest_force_left_ev_angstrom": 0.613, "structure_from_learned_potential": {"lattice_angstrom": [[9.228, 5.328, 0.0], [-9.228, 5.328, 0.0], [0.0, 0.0, 45.484]], "sites_fractional": [["Si", 0.9957, 0.5042, 0.6043], ["Si", 0.1696, 0.832, 0.605], ["Si", 0.9967, 0.9992, 0.6019], ["Si", 0.1676, 0.3336, 0.6032], ["Si", 0.3382, 0.6699, 0.6041], ["Si", 0.3347, 0.1649, 0.602], ["Si", 0.4989, 0.4947, 0.6028], ["Si", 0.6649, 0.8292, 0.6012], ["Si", 0.5105, 0.0013, 0.6052], ["Si", 0.6675, 0.3354, 0.6018], ["Si", 0.8288, 0.6647, 0.6012], ["Si", 0.8339, 0.1672, 0.6023], ["C", 0.1677, 0.6659, 0.5904], ["C", 0.3373, 0.9977, 0.5907], ["C", 0.1667, 0.1662, 0.589], ["C", 0.3335, 0.5002, 0.59], ["C", 0.5007, 0.8342, 0.5885], ["C", 0.4999, 0.331, 0.5878], ["C", 0.6632, 0.663, 0.5878], ["C", 0.8314, 0.9998, 0.5882], ["C", 0.669, 0.1686, 0.5892], ["C", 0.8324, 0.5003, 0.5877], ["C", 0.0017, 0.8332, 0.59], ["C", 0.0009, 0.3363, 0.5901], ["Si", 0.1669, 0.6666, 0.5481], ["Si", 0.3343, 0.999, 0.5482], ["Si", 0.1668, 0.1668, 0.5473], ["Si", 0.3333, 0.5002, 0.5478], ["Si", 0.4996, 0.8337, 0.5473], ["Si", 0.5002, 0.3331, 0.5469], ["Si", 0.6656, 0.6655, 0.5468], ["Si", 0.8327, 0.0001, 0.5469], ["Si", 0.6666, 0.1665, 0.5474], ["Si", 0.8331, 0.4998, 0.5469], ["Si", 0.0009, 0.8334, 0.5477], ["Si", 0.0002, 0.3343, 0.5477], ["C", 0.1667, 0.5, 0.5334], ["C", 0.3333, 0.8333, 0.5334], ["C", 0.1667, 1.0, 0.5334], ["C", 0.3333, 0.3333, 0.5334], ["C", 0.5, 0.6667, 0.5334], ["C", 0.5, 0.1667, 0.5334], ["C", 0.6667, 0.5, 0.5334], ["C", 0.8333, 0.8333, 0.5334], ["C", 0.6667, 1.0, 0.5334], ["C", 0.8333, 0.3333, 0.5334], ["C", 0.0, 0.6667, 0.5334], ["C", 0.0, 0.1667, 0.5334], ["Si", 0.1667, 0.5, 0.4918], ["Si", 0.3333, 0.8333, 0.4918], ["Si", 0.1667, 1.0, 0.4918], ["Si", 0.3333, 0.3333, 0.4918], ["Si", 0.5, 0.6667, 0.4918], ["Si", 0.5, 0.1667, 0.4918], ["Si", 0.6667, 0.5, 0.4918], ["Si", 0.8333, 0.8333, 0.4918], ["Si", 0.6667, 1.0, 0.4918], ["Si", 0.8333, 0.3333, 0.4918], ["Si", 0.0, 0.6667, 0.4918], ["Si", 0.0, 0.1667, 0.4918], ["C", 0.1667, 0.6667, 0.4779], ["C", 0.3333, 0.0, 0.4779], ["C", 0.1667, 0.1667, 0.4779], ["C", 0.3333, 0.5, 0.4779], ["C", 0.5, 0.8333, 0.4779], ["C", 0.5, 0.3333, 0.4779], ["C", 0.6667, 0.6667, 0.4779], ["C", 0.8333, 0.0, 0.4779], ["C", 0.6667, 0.1667, 0.4779], ["C", 0.8333, 0.5, 0.4779], ["C", 0.0, 0.8333, 0.4779], ["C", 0.0, 0.3333, 0.4779], ["Si", 0.1667, 0.6667, 0.4364], ["Si", 0.3333, 0.0, 0.4364], ["Si", 0.1667, 0.1667, 0.4364], ["Si", 0.3333, 0.5, 0.4364], ["Si", 0.5, 0.8333, 0.4364], ["Si", 0.5, 0.3333, 0.4364], ["Si", 0.6667, 0.6667, 0.4364], ["Si", 0.8333, 0.0, 0.4364], ["Si", 0.6667, 0.1667, 0.4364], ["Si", 0.8333, 0.5, 0.4364], ["Si", 0.0, 0.8333, 0.4364], ["Si", 0.0, 0.3333, 0.4364], ["C", 1.0, 0.5, 0.4227], ["C", 0.1667, 0.8333, 0.4227], ["C", 0.0, 0.0, 0.4227], ["C", 0.1667, 0.3333, 0.4227], ["C", 0.3333, 0.6667, 0.4227], ["C", 0.3333, 0.1667, 0.4227], ["C", 0.5, 0.5, 0.4227], ["C", 0.6667, 0.8333, 0.4227], ["C", 0.5, 1.0, 0.4227], ["C", 0.6667, 0.3333, 0.4227], ["C", 0.8333, 0.6667, 0.4227], ["C", 0.8333, 0.1667, 0.4227], ["Si", 1.0, 0.5, 0.3811], ["Si", 0.1667, 0.8333, 0.3811], ["Si", 0.0, 0.0, 0.3811], ["Si", 0.1667, 0.3333, 0.3811], ["Si", 0.3333, 0.6667, 0.3811], ["Si", 0.3333, 0.1667, 0.3811], ["Si", 0.5, 0.5, 0.3811], ["Si", 0.6667, 0.8333, 0.3811], ["Si", 0.5, 1.0, 0.3811], ["Si", 0.6667, 0.3333, 0.3811], ["Si", 0.8333, 0.6667, 0.3811], ["Si", 0.8333, 0.1667, 0.3811], ["C", 0.1667, 0.6667, 0.3672], ["C", 0.3333, 0.0, 0.3672], ["C", 0.1667, 0.1667, 0.3672], ["C", 0.3333, 0.5, 0.3672], ["C", 0.5, 0.8333, 0.3672], ["C", 0.5, 0.3333, 0.3672], ["C", 0.6667, 0.6667, 0.3672], ["C", 0.8333, 0.0, 0.3672], ["C", 0.6667, 0.1667, 0.3672], ["C", 0.8333, 0.5, 0.3672], ["C", 0.0, 0.8333, 0.3672], ["C", 0.0, 0.3333, 0.3672], ["H", 0.1667, 0.6667, 0.3437], ["H", 0.3333, 0.0, 0.3437], ["H", 0.1667, 0.1667, 0.3437], ["H", 0.3333, 0.5, 0.3437], ["H", 0.5, 0.8333, 0.3437], ["H", 0.5, 0.3333, 0.3437], ["H", 0.6667, 0.6667, 0.3437], ["H", 0.8333, 0.0, 0.3437], ["H", 0.6667, 0.1667, 0.3437], ["H", 0.8333, 0.5, 0.3437], ["H", 0.0, 0.8333, 0.3437], ["H", 0.0, 0.3333, 0.3437], ["Si", 0.0057, 0.5039, 0.9996], ["Si", 0.17, 0.8395, 0.9991], ["Si", 0.003, 0.0056, 1.0], ["Si", 0.1693, 0.3408, 0.0012], ["Si", 0.3368, 0.6748, 0.9999], ["Si", 0.3336, 0.1717, 0.9998], ["Si", 0.4995, 0.5051, 0.9996], ["Si", 0.6699, 0.8384, 0.0008], ["Si", 0.5018, 0.0055, 0.0004], ["Si", 0.6672, 0.3385, 0.9987], ["Si", 0.8333, 0.6742, 0.999], ["Si", 0.8355, 0.1698, 0.0001], ["C", 0.1694, 0.6724, 0.0134], ["C", 0.335, 0.0053, 0.0137], ["C", 0.1678, 0.1719, 0.0136], ["C", 0.335, 0.5075, 0.0141], ["C", 0.5026, 0.8386, 0.0136], ["C", 0.5006, 0.337, 0.0132], ["C", 0.6673, 0.6704, 0.0142], ["C", 0.8367, 0.0037, 0.0141], ["C", 0.668, 0.1717, 0.0133], ["C", 0.8364, 0.5057, 0.012], ["C", 0.0024, 0.838, 0.013], ["C", 0.0015, 0.337, 0.0144], ["Si", 0.167, 0.6675, 0.0551], ["Si", 0.3336, 0.0011, 0.0552], ["Si", 0.1667, 0.1674, 0.0554], ["Si", 0.3337, 0.5017, 0.0554], ["Si", 0.5002, 0.8339, 0.0554], ["Si", 0.5002, 0.3337, 0.0549], ["Si", 0.6669, 0.6671, 0.0553], ["Si", 0.8342, 0.0006, 0.0554], ["Si", 0.6667, 0.1678, 0.055], ["Si", 0.8338, 0.5011, 0.0545], ["Si", 0.0002, 0.8338, 0.055], ["Si", 0.0002, 0.334, 0.0555], ["C", 0.1667, 0.5, 0.0691], ["C", 0.3333, 0.8333, 0.0691], ["C", 0.1667, 1.0, 0.0691], ["C", 0.3333, 0.3333, 0.0691], ["C", 0.5, 0.6667, 0.0691], ["C", 0.5, 0.1667, 0.0691], ["C", 0.6667, 0.5, 0.0691], ["C", 0.8333, 0.8333, 0.0691], ["C", 0.6667, 1.0, 0.0691], ["C", 0.8333, 0.3333, 0.0691], ["C", 0.0, 0.6667, 0.0691], ["C", 0.0, 0.1667, 0.0691], ["Si", 0.1667, 0.5, 0.1107], ["Si", 0.3333, 0.8333, 0.1107], ["Si", 0.1667, 1.0, 0.1107], ["Si", 0.3333, 0.3333, 0.1107], ["Si", 0.5, 0.6667, 0.1107], ["Si", 0.5, 0.1667, 0.1107], ["Si", 0.6667, 0.5, 0.1107], ["Si", 0.8333, 0.8333, 0.1107], ["Si", 0.6667, 1.0, 0.1107], ["Si", 0.8333, 0.3333, 0.1107], ["Si", 0.0, 0.6667, 0.1107], ["Si", 0.0, 0.1667, 0.1107], ["C", 0.1667, 0.6667, 0.1246], ["C", 0.3333, 0.0, 0.1246], ["C", 0.1667, 0.1667, 0.1246], ["C", 0.3333, 0.5, 0.1246], ["C", 0.5, 0.8333, 0.1246], ["C", 0.5, 0.3333, 0.1246], ["C", 0.6667, 0.6667, 0.1246], ["C", 0.8333, 0.0, 0.1246], ["C", 0.6667, 0.1667, 0.1246], ["C", 0.8333, 0.5, 0.1246], ["C", 0.0, 0.8333, 0.1246], ["C", 0.0, 0.3333, 0.1246], ["Si", 0.1667, 0.6667, 0.1661], ["Si", 0.3333, 0.0, 0.1661], ["Si", 0.1667, 0.1667, 0.1661], ["Si", 0.3333, 0.5, 0.1661], ["Si", 0.5, 0.8333, 0.1661], ["Si", 0.5, 0.3333, 0.1661], ["Si", 0.6667, 0.6667, 0.1661], ["Si", 0.8333, 0.0, 0.1661], ["Si", 0.6667, 0.1667, 0.1661], ["Si", 0.8333, 0.5, 0.1661], ["Si", 0.0, 0.8333, 0.1661], ["Si", 0.0, 0.3333, 0.1661], ["C", 1.0, 0.5, 0.1798], ["C", 0.1667, 0.8333, 0.1798], ["C", 0.0, 0.0, 0.1798], ["C", 0.1667, 0.3333, 0.1798], ["C", 0.3333, 0.6667, 0.1798], ["C", 0.3333, 0.1667, 0.1798], ["C", 0.5, 0.5, 0.1798], ["C", 0.6667, 0.8333, 0.1798], ["C", 0.5, 1.0, 0.1798], ["C", 0.6667, 0.3333, 0.1798], ["C", 0.8333, 0.6667, 0.1798], ["C", 0.8333, 0.1667, 0.1798], ["Si", 1.0, 0.5, 0.2214], ["Si", 0.1667, 0.8333, 0.2214], ["Si", 0.0, 0.0, 0.2214], ["Si", 0.1667, 0.3333, 0.2214], ["Si", 0.3333, 0.6667, 0.2214], ["Si", 0.3333, 0.1667, 0.2214], ["Si", 0.5, 0.5, 0.2214], ["Si", 0.6667, 0.8333, 0.2214], ["Si", 0.5, 1.0, 0.2214], ["Si", 0.6667, 0.3333, 0.2214], ["Si", 0.8333, 0.6667, 0.2214], ["Si", 0.8333, 0.1667, 0.2214], ["C", 0.1667, 0.6667, 0.2353], ["C", 0.3333, 0.0, 0.2353], ["C", 0.1667, 0.1667, 0.2353], ["C", 0.3333, 0.5, 0.2353], ["C", 0.5, 0.8333, 0.2353], ["C", 0.5, 0.3333, 0.2353], ["C", 0.6667, 0.6667, 0.2353], ["C", 0.8333, 0.0, 0.2353], ["C", 0.6667, 0.1667, 0.2353], ["C", 0.8333, 0.5, 0.2353], ["C", 0.0, 0.8333, 0.2353], ["C", 0.0, 0.3333, 0.2353], ["H", 0.1667, 0.6667, 0.2588], ["H", 0.3333, 0.0, 0.2588], ["H", 0.1667, 0.1667, 0.2588], ["H", 0.3333, 0.5, 0.2588], ["H", 0.5, 0.8333, 0.2588], ["H", 0.5, 0.3333, 0.2588], ["H", 0.6667, 0.6667, 0.2588], ["H", 0.8333, 0.0, 0.2588], ["H", 0.6667, 0.1667, 0.2588], ["H", 0.8333, 0.5, 0.2588], ["H", 0.0, 0.8333, 0.2588], ["H", 0.0, 0.3333, 0.2588], ["O", 0.6957, 0.704, 0.9123], ["O", 0.4802, 0.9151, 0.9032], ["O", 0.3731, 0.1811, 0.7414], ["Dy", 0.4426, 0.0306, 0.7231], ["Ta", 0.5268, 0.8125, 0.6665], ["Ta", 0.1775, 0.7833, 0.6825], ["O", 0.7074, 0.978, 0.6836], ["O", 0.8865, 0.329, 0.7581], ["Ta", 0.8096, 0.0939, 0.8781], ["Ta", 0.4045, 0.1175, 0.788], ["Ta", 0.8328, 0.5388, 0.6668], ["O", 0.8783, 0.7658, 0.7884], ["O", 0.184, 0.8532, 0.9633], ["O", 0.5664, 0.4174, 0.8867], ["O", 0.8261, 0.0099, 0.7475], ["O", 0.0036, 0.8636, 0.9163], ["O", 0.2252, 0.153, 0.7871], ["O", 0.3626, 0.6888, 0.6399], ["O", 0.4633, 0.456, 0.7758], ["Ta", 0.7438, 0.1166, 0.7585], ["Ta", 0.8272, 0.3651, 0.7988], ["O", 0.2883, 0.3618, 0.844], ["O", 0.1496, 0.6152, 0.7004], ["Dy", 0.4736, 0.5025, 0.724], ["Dy", 0.1061, 0.4735, 0.7395], ["Ta", 0.4435, 0.751, 0.7778], ["O", 0.8445, 0.1734, 0.6393], ["O", 0.4935, 0.5067, 0.9646], ["O", 0.1156, 0.8018, 0.8125], ["O", 0.837, 0.1707, 0.965], ["O", 0.2893, 0.989, 0.9158], ["O", 0.5901, 0.7358, 0.7945], ["Ta", 0.1818, 0.3731, 0.876], ["Ta", 0.1974, 0.5013, 0.9376], ["Ta", 0.3583, 0.8744, 0.9346], ["O", 0.1568, 0.3198, 0.64], ["O", 0.0477, 0.9504, 0.7448], ["O", 0.3105, 0.707, 0.8085], ["Ta", 0.6871, 0.6151, 0.7863], ["O", 0.1816, 0.3617, 0.9651], ["Dy", 0.6221, 0.4904, 0.931], ["O", 0.6829, 0.8482, 0.9648], ["O", 0.442, 0.2619, 0.8185], ["O", 0.5352, 0.1775, 0.6825], ["O", 0.6841, 0.6587, 0.7437], ["O", 0.3327, 0.6852, 0.9625], ["O", 0.0518, 0.6553, 0.7556], ["O", 0.176, 0.8272, 0.6413], ["O", 0.4869, 0.1571, 0.8676], ["O", 0.0419, 0.0603, 0.6931], ["O", 0.75, 0.2067, 0.8948], ["Ta", 0.0689, 0.8158, 0.772], ["O", 0.6427, 0.4838, 0.6859], ["O", 0.0034, 0.6629, 0.8655], ["O", 0.0064, 0.5029, 0.8124], ["O", 0.1795, 0.1917, 0.9076], ["O", 0.3448, 0.1718, 0.6378], ["O", 0.3168, 0.4922, 0.9083], ["O", 0.4894, 0.9927, 0.9642], ["Ta", 0.8121, 0.8456, 0.9365], ["O", 0.2837, 0.9348, 0.7676], ["O", 0.0236, 0.4971, 0.9636], ["O", 0.8185, 0.3755, 0.6866], ["O", 0.8595, 0.539, 0.9176], ["O", 0.394, 0.857, 0.6888], ["Ta", 0.1875, 0.1327, 0.7256], ["O", 0.5552, 0.7004, 0.6949], ["O", 0.5839, 0.1871, 0.771], ["O", 0.1857, 0.6825, 0.9182], ["Ta", 0.0107, 0.168, 0.6627], ["O", 0.6554, 0.8131, 0.6366], ["O", 0.3129, 0.167, 0.9636], ["O", 0.5402, 0.9318, 0.7589], ["O", 0.8117, 0.6524, 0.6365], ["O", 0.7795, 0.1624, 0.8002], ["Ta", 0.0213, 0.697, 0.9047], ["O", 0.8377, 0.9999, 0.9097], ["O", 0.6513, 0.9811, 0.8533], ["O", 0.1684, 0.5226, 0.8599], ["O", 0.1783, 0.4042, 0.7871], ["O", 0.045, 0.3809, 0.9121], ["O", 0.4417, 0.0111, 0.8177], ["O", 0.6697, 0.3464, 0.9626], ["O", 0.2831, 0.824, 0.8614], ["Ta", 0.4821, 0.3152, 0.6646], ["O", 0.7454, 0.4714, 0.7828], ["O", 0.0078, 0.0053, 0.9628], ["O", 0.933, 0.2349, 0.6906], ["O", 0.3578, 0.6212, 0.7472], ["Dy", 0.8065, 0.8602, 0.7142], ["O", 0.4896, 0.4658, 0.6382], ["O", 0.9605, 0.7061, 0.6881], ["Ta", 0.5831, 0.3694, 0.849], ["Ta", 0.1754, 0.0613, 0.9333], ["O", 0.9723, 0.5181, 0.6395], ["O", 0.6837, 0.1416, 0.7196], ["Ta", 0.4705, 0.9856, 0.8584], ["O", 0.5503, 0.0052, 0.6406], ["O", 0.6683, 0.3405, 0.6384], ["O", 0.3457, 0.2919, 0.6933], ["O", 0.7404, 0.3477, 0.8376], ["O", 0.6338, 0.5422, 0.8275], ["O", 0.1804, 0.2984, 0.7337], ["O", 0.9809, 0.0092, 0.6374], ["Dy", 0.835, 0.3223, 0.9358], ["Ta", 0.7213, 0.1762, 0.6767], ["O", 0.2225, 0.9512, 0.7041], ["Ta", 0.1504, 0.6728, 0.8346], ["Ta", 0.2969, 0.3441, 0.8004], ["O", 0.8223, 0.6926, 0.9631], ["O", 0.9944, 0.2119, 0.8625]]}, "structure_after_r2scan": {"lattice_angstrom": [[9.228, 5.328, 0.0], [-9.228, 5.328, 0.0], [0.0, 0.0, 45.484]], "sites_fractional": [["Si", 0.9953, 0.5014, 0.6038], ["Si", 0.1673, 0.8311, 0.6044], ["Si", 0.9976, 0.9993, 0.603], ["Si", 0.1659, 0.3307, 0.6023], ["Si", 0.3366, 0.6683, 0.6039], ["Si", 0.3332, 0.1652, 0.6014], ["Si", 0.5, 0.4966, 0.6011], ["Si", 0.6641, 0.8289, 0.6016], ["Si", 0.5069, 0.0007, 0.6039], ["Si", 0.6658, 0.3324, 0.6015], ["Si", 0.8282, 0.6623, 0.6014], ["Si", 0.8338, 0.1667, 0.6029], ["C", 0.1669, 0.665, 0.5903], ["C", 0.3353, 0.9974, 0.5903], ["C", 0.1656, 0.1645, 0.5885], ["C", 0.3326, 0.4994, 0.5896], ["C", 0.4998, 0.8333, 0.5885], ["C", 0.4998, 0.3307, 0.5873], ["C", 0.6649, 0.6648, 0.5876], ["C", 0.8312, 0.999, 0.5891], ["C", 0.6686, 0.1669, 0.589], ["C", 0.8313, 0.4982, 0.5877], ["C", 0.9999, 0.8321, 0.5903], ["C", 0.9997, 0.3345, 0.5899], ["Si", 0.1667, 0.6663, 0.548], ["Si", 0.3338, 0.9988, 0.5479], ["Si", 0.1663, 0.1662, 0.5472], ["Si", 0.3328, 0.5, 0.5475], ["Si", 0.4996, 0.8334, 0.5473], ["Si", 0.5002, 0.3329, 0.5466], ["Si", 0.6662, 0.6661, 0.5467], ["Si", 0.8327, 1.0, 0.5474], ["Si", 0.6671, 0.1665, 0.5473], ["Si", 0.8329, 0.4995, 0.5469], ["Si", 0.0003, 0.8333, 0.5479], ["Si", 0.9996, 0.3338, 0.5477], ["C", 0.1667, 0.5, 0.5334], ["C", 0.3333, 0.8333, 0.5334], ["C", 0.1667, 1.0, 0.5334], ["C", 0.3333, 0.3333, 0.5334], ["C", 0.5, 0.6667, 0.5334], ["C", 0.5, 0.1667, 0.5334], ["C", 0.6667, 0.5, 0.5334], ["C", 0.8333, 0.8333, 0.5334], ["C", 0.6667, 1.0, 0.5334], ["C", 0.8333, 0.3333, 0.5334], ["C", 0.0, 0.6667, 0.5334], ["C", 0.0, 0.1667, 0.5334], ["Si", 0.1667, 0.5, 0.4918], ["Si", 0.3333, 0.8333, 0.4918], ["Si", 0.1667, 1.0, 0.4918], ["Si", 0.3333, 0.3333, 0.4918], ["Si", 0.5, 0.6667, 0.4918], ["Si", 0.5, 0.1667, 0.4918], ["Si", 0.6667, 0.5, 0.4918], ["Si", 0.8333, 0.8333, 0.4918], ["Si", 0.6667, 1.0, 0.4918], ["Si", 0.8333, 0.3333, 0.4918], ["Si", 0.0, 0.6667, 0.4918], ["Si", 0.0, 0.1667, 0.4918], ["C", 0.1667, 0.6667, 0.4779], ["C", 0.3333, 0.0, 0.4779], ["C", 0.1667, 0.1667, 0.4779], ["C", 0.3333, 0.5, 0.4779], ["C", 0.5, 0.8333, 0.4779], ["C", 0.5, 0.3333, 0.4779], ["C", 0.6667, 0.6667, 0.4779], ["C", 0.8333, 0.0, 0.4779], ["C", 0.6667, 0.1667, 0.4779], ["C", 0.8333, 0.5, 0.4779], ["C", 0.0, 0.8333, 0.4779], ["C", 0.0, 0.3333, 0.4779], ["Si", 0.1667, 0.6667, 0.4364], ["Si", 0.3333, 0.0, 0.4364], ["Si", 0.1667, 0.1667, 0.4364], ["Si", 0.3333, 0.5, 0.4364], ["Si", 0.5, 0.8333, 0.4364], ["Si", 0.5, 0.3333, 0.4364], ["Si", 0.6667, 0.6667, 0.4364], ["Si", 0.8333, 0.0, 0.4364], ["Si", 0.6667, 0.1667, 0.4364], ["Si", 0.8333, 0.5, 0.4364], ["Si", 0.0, 0.8333, 0.4364], ["Si", 0.0, 0.3333, 0.4364], ["C", 1.0, 0.5, 0.4227], ["C", 0.1667, 0.8333, 0.4227], ["C", 0.0, 0.0, 0.4227], ["C", 0.1667, 0.3333, 0.4227], ["C", 0.3333, 0.6667, 0.4227], ["C", 0.3333, 0.1667, 0.4227], ["C", 0.5, 0.5, 0.4227], ["C", 0.6667, 0.8333, 0.4227], ["C", 0.5, 1.0, 0.4227], ["C", 0.6667, 0.3333, 0.4227], ["C", 0.8333, 0.6667, 0.4227], ["C", 0.8333, 0.1667, 0.4227], ["Si", 1.0, 0.5, 0.3811], ["Si", 0.1667, 0.8333, 0.3811], ["Si", 0.0, 0.0, 0.3811], ["Si", 0.1667, 0.3333, 0.3811], ["Si", 0.3333, 0.6667, 0.3811], ["Si", 0.3333, 0.1667, 0.3811], ["Si", 0.5, 0.5, 0.3811], ["Si", 0.6667, 0.8333, 0.3811], ["Si", 0.5, 1.0, 0.3811], ["Si", 0.6667, 0.3333, 0.3811], ["Si", 0.8333, 0.6667, 0.3811], ["Si", 0.8333, 0.1667, 0.3811], ["C", 0.1667, 0.6667, 0.3672], ["C", 0.3333, 0.0, 0.3672], ["C", 0.1667, 0.1667, 0.3672], ["C", 0.3333, 0.5, 0.3672], ["C", 0.5, 0.8333, 0.3672], ["C", 0.5, 0.3333, 0.3672], ["C", 0.6667, 0.6667, 0.3672], ["C", 0.8333, 0.0, 0.3672], ["C", 0.6667, 0.1667, 0.3672], ["C", 0.8333, 0.5, 0.3672], ["C", 0.0, 0.8333, 0.3672], ["C", 0.0, 0.3333, 0.3672], ["H", 0.1667, 0.6667, 0.3437], ["H", 0.3333, 0.0, 0.3437], ["H", 0.1667, 0.1667, 0.3437], ["H", 0.3333, 0.5, 0.3437], ["H", 0.5, 0.8333, 0.3437], ["H", 0.5, 0.3333, 0.3437], ["H", 0.6667, 0.6667, 0.3437], ["H", 0.8333, 0.0, 0.3437], ["H", 0.6667, 0.1667, 0.3437], ["H", 0.8333, 0.5, 0.3437], ["H", 0.0, 0.8333, 0.3437], ["H", 0.0, 0.3333, 0.3437], ["Si", 0.0039, 0.4993, 0.9992], ["Si", 0.1671, 0.835, 0.9997], ["Si", 0.0009, 0.002, 0.0001], ["Si", 0.1675, 0.3363, 0.0013], ["Si", 0.3348, 0.6701, 0.0002], ["Si", 0.3322, 0.167, 0.9997], ["Si", 0.4981, 0.5013, 0.9993], ["Si", 0.6676, 0.835, 0.0012], ["Si", 0.4995, 0.0019, 0.0008], ["Si", 0.6659, 0.3351, 0.9985], ["Si", 0.831, 0.67, 0.9993], ["Si", 0.8336, 0.1667, 0.9999], ["C", 0.1673, 0.6682, 0.0133], ["C", 0.3329, 0.0016, 0.0139], ["C", 0.1669, 0.1684, 0.0135], ["C", 0.3338, 0.5036, 0.0139], ["C", 0.5006, 0.8353, 0.0137], ["C", 0.4992, 0.3336, 0.0129], ["C", 0.6653, 0.667, 0.0141], ["C", 0.8349, 0.0012, 0.014], ["C", 0.6662, 0.1687, 0.0132], ["C", 0.8355, 0.5026, 0.0118], ["C", 0.0002, 0.8345, 0.0131], ["C", 0.0001, 0.3334, 0.0143], ["Si", 0.1665, 0.6666, 0.0551], ["Si", 0.3334, 0.0006, 0.0553], ["Si", 0.1664, 0.1667, 0.0553], ["Si", 0.3336, 0.5011, 0.0554], ["Si", 0.4999, 0.8332, 0.0555], ["Si", 0.4999, 0.333, 0.0548], ["Si", 0.6664, 0.6664, 0.0553], ["Si", 0.834, 0.0002, 0.0554], ["Si", 0.6664, 0.1672, 0.055], ["Si", 0.8337, 0.5004, 0.0545], ["Si", 0.9998, 0.8332, 0.0551], ["Si", 0.9999, 0.3334, 0.0554], ["C", 0.1667, 0.5, 0.0691], ["C", 0.3333, 0.8333, 0.0691], ["C", 0.1667, 1.0, 0.0691], ["C", 0.3333, 0.3333, 0.0691], ["C", 0.5, 0.6667, 0.0691], ["C", 0.5, 0.1667, 0.0691], ["C", 0.6667, 0.5, 0.0691], ["C", 0.8333, 0.8333, 0.0691], ["C", 0.6667, 1.0, 0.0691], ["C", 0.8333, 0.3333, 0.0691], ["C", 0.0, 0.6667, 0.0691], ["C", 0.0, 0.1667, 0.0691], ["Si", 0.1667, 0.5, 0.1107], ["Si", 0.3333, 0.8333, 0.1107], ["Si", 0.1667, 1.0, 0.1107], ["Si", 0.3333, 0.3333, 0.1107], ["Si", 0.5, 0.6667, 0.1107], ["Si", 0.5, 0.1667, 0.1107], ["Si", 0.6667, 0.5, 0.1107], ["Si", 0.8333, 0.8333, 0.1107], ["Si", 0.6667, 1.0, 0.1107], ["Si", 0.8333, 0.3333, 0.1107], ["Si", 0.0, 0.6667, 0.1107], ["Si", 0.0, 0.1667, 0.1107], ["C", 0.1667, 0.6667, 0.1246], ["C", 0.3333, 0.0, 0.1246], ["C", 0.1667, 0.1667, 0.1246], ["C", 0.3333, 0.5, 0.1246], ["C", 0.5, 0.8333, 0.1246], ["C", 0.5, 0.3333, 0.1246], ["C", 0.6667, 0.6667, 0.1246], ["C", 0.8333, 0.0, 0.1246], ["C", 0.6667, 0.1667, 0.1246], ["C", 0.8333, 0.5, 0.1246], ["C", 0.0, 0.8333, 0.1246], ["C", 0.0, 0.3333, 0.1246], ["Si", 0.1667, 0.6667, 0.1661], ["Si", 0.3333, 0.0, 0.1661], ["Si", 0.1667, 0.1667, 0.1661], ["Si", 0.3333, 0.5, 0.1661], ["Si", 0.5, 0.8333, 0.1661], ["Si", 0.5, 0.3333, 0.1661], ["Si", 0.6667, 0.6667, 0.1661], ["Si", 0.8333, 0.0, 0.1661], ["Si", 0.6667, 0.1667, 0.1661], ["Si", 0.8333, 0.5, 0.1661], ["Si", 0.0, 0.8333, 0.1661], ["Si", 0.0, 0.3333, 0.1661], ["C", 1.0, 0.5, 0.1798], ["C", 0.1667, 0.8333, 0.1798], ["C", 0.0, 0.0, 0.1798], ["C", 0.1667, 0.3333, 0.1798], ["C", 0.3333, 0.6667, 0.1798], ["C", 0.3333, 0.1667, 0.1798], ["C", 0.5, 0.5, 0.1798], ["C", 0.6667, 0.8333, 0.1798], ["C", 0.5, 1.0, 0.1798], ["C", 0.6667, 0.3333, 0.1798], ["C", 0.8333, 0.6667, 0.1798], ["C", 0.8333, 0.1667, 0.1798], ["Si", 1.0, 0.5, 0.2214], ["Si", 0.1667, 0.8333, 0.2214], ["Si", 0.0, 0.0, 0.2214], ["Si", 0.1667, 0.3333, 0.2214], ["Si", 0.3333, 0.6667, 0.2214], ["Si", 0.3333, 0.1667, 0.2214], ["Si", 0.5, 0.5, 0.2214], ["Si", 0.6667, 0.8333, 0.2214], ["Si", 0.5, 1.0, 0.2214], ["Si", 0.6667, 0.3333, 0.2214], ["Si", 0.8333, 0.6667, 0.2214], ["Si", 0.8333, 0.1667, 0.2214], ["C", 0.1667, 0.6667, 0.2353], ["C", 0.3333, 0.0, 0.2353], ["C", 0.1667, 0.1667, 0.2353], ["C", 0.3333, 0.5, 0.2353], ["C", 0.5, 0.8333, 0.2353], ["C", 0.5, 0.3333, 0.2353], ["C", 0.6667, 0.6667, 0.2353], ["C", 0.8333, 0.0, 0.2353], ["C", 0.6667, 0.1667, 0.2353], ["C", 0.8333, 0.5, 0.2353], ["C", 0.0, 0.8333, 0.2353], ["C", 0.0, 0.3333, 0.2353], ["H", 0.1667, 0.6667, 0.2588], ["H", 0.3333, 0.0, 0.2588], ["H", 0.1667, 0.1667, 0.2588], ["H", 0.3333, 0.5, 0.2588], ["H", 0.5, 0.8333, 0.2588], ["H", 0.5, 0.3333, 0.2588], ["H", 0.6667, 0.6667, 0.2588], ["H", 0.8333, 0.0, 0.2588], ["H", 0.6667, 0.1667, 0.2588], ["H", 0.8333, 0.5, 0.2588], ["H", 0.0, 0.8333, 0.2588], ["H", 0.0, 0.3333, 0.2588], ["O", 0.6836, 0.6938, 0.9126], ["O", 0.4775, 0.9023, 0.9056], ["O", 0.3473, 0.1922, 0.729], ["Dy", 0.4146, 0.0268, 0.7225], ["Ta", 0.5202, 0.806, 0.6672], ["Ta", 0.1679, 0.7769, 0.6814], ["O", 0.6984, 0.9835, 0.6822], ["O", 0.8609, 0.3053, 0.7574], ["Ta", 0.8173, 0.0862, 0.8797], ["Ta", 0.3641, 0.0414, 0.7931], ["Ta", 0.8275, 0.5225, 0.666], ["O", 0.855, 0.7198, 0.7938], ["O", 0.1781, 0.8441, 0.9635], ["O", 0.5572, 0.3853, 0.8876], ["O", 0.8019, 0.9958, 0.7464], ["O", 0.9896, 0.8539, 0.9168], ["O", 0.2054, 0.1109, 0.7817], ["O", 0.3592, 0.6865, 0.64], ["O", 0.4327, 0.4205, 0.7765], ["Ta", 0.71, 0.0929, 0.7565], ["Ta", 0.8115, 0.3483, 0.7979], ["O", 0.2957, 0.333, 0.8467], ["O", 0.1435, 0.6117, 0.6997], ["Dy", 0.4401, 0.4639, 0.726], ["Dy", 0.072, 0.4354, 0.731], ["Ta", 0.4194, 0.7174, 0.7749], ["O", 0.8428, 0.1737, 0.6407], ["O", 0.4922, 0.5, 0.9642], ["O", 0.134, 0.8108, 0.8119], ["O", 0.8329, 0.168, 0.9648], ["O", 0.2581, 0.9455, 0.9138], ["O", 0.5632, 0.7032, 0.7938], ["Ta", 0.1837, 0.3601, 0.8754], ["Ta", 0.1915, 0.487, 0.9372], ["Ta", 0.3514, 0.8568, 0.9366], ["O", 0.1503, 0.3133, 0.6386], ["O", 0.9967, 0.8975, 0.7457], ["O", 0.2788, 0.6692, 0.8041], ["Ta", 0.6603, 0.5829, 0.787], ["O", 0.1789, 0.3516, 0.9651], ["Dy", 0.6202, 0.4813, 0.9309], ["O", 0.6762, 0.8405, 0.9651], ["O", 0.3995, 0.1982, 0.8194], ["O", 0.5054, 0.1711, 0.6816], ["O", 0.6616, 0.6305, 0.7455], ["O", 0.3307, 0.679, 0.9625], ["O", 0.0144, 0.6187, 0.7568], ["O", 0.171, 0.8256, 0.6407], ["O", 0.4652, 0.1176, 0.8673], ["O", 0.0153, 0.0503, 0.6967], ["O", 0.7509, 0.1999, 0.8934], ["Ta", 0.0378, 0.7797, 0.7729], ["O", 0.6432, 0.4726, 0.6857], ["O", 0.0187, 0.6776, 0.866], ["O", 0.9794, 0.4955, 0.815], ["O", 0.1797, 0.1755, 0.908], ["O", 0.3408, 0.1757, 0.637], ["O", 0.3137, 0.4814, 0.9076], ["O", 0.4831, 0.9876, 0.9644], ["Ta", 0.8034, 0.8327, 0.9372], ["O", 0.2515, 0.9005, 0.7624], ["O", 0.0212, 0.4883, 0.9631], ["O", 0.8094, 0.347, 0.684], ["O", 0.865, 0.5388, 0.9166], ["O", 0.387, 0.8588, 0.6879], ["Ta", 0.1452, 0.0984, 0.7309], ["O", 0.5514, 0.6974, 0.6956], ["O", 0.5186, 0.1348, 0.7684], ["O", 0.1835, 0.6658, 0.9182], ["Ta", 0.0075, 0.176, 0.6638], ["O", 0.6508, 0.8125, 0.6372], ["O", 0.3121, 0.1538, 0.9631], ["O", 0.5141, 0.899, 0.7563], ["O", 0.8079, 0.6407, 0.6368], ["O", 0.7403, 0.1405, 0.7983], ["Ta", 0.0297, 0.7008, 0.9055], ["O", 0.835, 0.9958, 0.9128], ["O", 0.6591, 0.9608, 0.8561], ["O", 0.1601, 0.4985, 0.8569], ["O", 0.1431, 0.3413, 0.7955], ["O", 0.0418, 0.3629, 0.9118], ["O", 0.445, 0.9638, 0.8189], ["O", 0.6692, 0.3418, 0.9622], ["O", 0.2975, 0.7844, 0.8607], ["Ta", 0.4698, 0.3276, 0.6633], ["O", 0.7099, 0.4308, 0.7816], ["O", 0.0055, 0.9983, 0.963], ["O", 0.0139, 0.298, 0.6922], ["O", 0.328, 0.5804, 0.7458], ["Dy", 0.7899, 0.8378, 0.7146], ["O", 0.4988, 0.4783, 0.6365], ["O", 0.9501, 0.6898, 0.6878], ["Ta", 0.5466, 0.3282, 0.8494], ["Ta", 0.1694, 0.044, 0.934], ["O", 0.9715, 0.5109, 0.6392], ["O", 0.6556, 0.1277, 0.718], ["Ta", 0.4756, 0.9556, 0.8615], ["O", 0.5435, 0.0085, 0.6398], ["O", 0.6633, 0.3283, 0.6382], ["O", 0.338, 0.3441, 0.686], ["O", 0.7094, 0.3217, 0.8361], ["O", 0.5896, 0.4953, 0.8268], ["O", 0.153, 0.2716, 0.7377], ["O", 0.9899, 0.0137, 0.6387], ["Dy", 0.831, 0.3165, 0.9351], ["Ta", 0.6742, 0.1575, 0.6733], ["O", 0.1921, 0.9315, 0.7047], ["Ta", 0.1442, 0.6579, 0.8339], ["Ta", 0.2784, 0.2972, 0.8016], ["O", 0.8187, 0.6845, 0.9632], ["O", 0.0004, 0.1927, 0.8627]]}, "definitions": "The barrier for holes is the channel's valence edge less the insulator's, and that for electrons is the insulator's conduction edge less the channel's. By our own rule, the glass's valence edge passes over one filled level for every 20 anions, which in oxides usually puts it 0.2 to 0.7 eV under the highest, and with nitrogen can put it further. Its conduction edge passes over up to as many empty levels that are spread over fewer than ten atoms.", "run_times": ["r²SCAN and HSE06 on the channel's crystal in our DFT code (8 atoms): 8 s on 16 vCPUs (Intel Xeon).", "melt, quench and vibrations of the glass with PET-MAD, 6 runs (99 atoms): 904 to 1,791 s each on 4 vCPUs (AMD EPYC, Intel Xeon).", "r²SCAN relaxation of the glass in our DFT code, 6 runs (99 atoms): 197 to 873 s each on 16 vCPUs (Intel Xeon).", "levels of the glass in our DFT code, once with HSE06 and twice with dielectric-dependent PBE0, 6 runs (99 atoms): 336 to 474 s each on 16 vCPUs (Intel Xeon).", "melt and quench of the insulator on the channel with PET-MAD, 10 runs (279 atoms): 509 to 1,966 s each on 16 vCPUs (AMD EPYC, Intel Xeon).", "r²SCAN relaxation of the stack in our DFT code, 10 runs (375 atoms): 226 to 794 s each on 16 vCPUs (Intel Xeon)."]}